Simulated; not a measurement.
{"formula": "Hg2SnBr6", "space_group": "P-1", "property": "relaxed structure and formation energy", "method": {"name": "r²SCAN+rVV10", "program": "dft", "known_error": "On layered crystals in our tests, it missed measured formation enthalpies by 0.08 eV per atom and volumes by 1.9% on average. Its competing phases and elements may have used any of our builds. Put on one zero, their energies agreed within 0.13 meV per atom in nine of ten, but about one magnetic run in fifty ended in another state."}, "notes": ["The values with spin–orbit coupling rest on a further run, with no atom moved. All the others leave it out.", "The hull is built from a list of measured and predicted phases of these elements, in the same method. Most of those were relaxed by a learned potential and then loosely by DFT, which in a few left the potential's cell as it was.", "A label such as Br1 counts that element's sites, in the structure's order.", "Our list of phases has no other structure of this formula, so none was compared.", "The gap of a halide in r²SCAN+rVV10 is typically 25 to 35% too narrow, by our tests."], "structure": {"cell": {"a": 4.136, "b": 7.145, "c": 10.168, "alpha": 76.81, "beta": 90.25, "gamma": 84.84}, "sites": [["Hg", "2i", 0.334, 0.4092, 0.3362], ["Sn", "1a", 0, 0, 0], ["Br", "2i", 0.0787, 0.4067, 0.8397], ["Br", "2i", 0.2353, 0.7529, 0.4909], ["Br", "2i", 0.4868, 0.1057, 0.1748]], "relaxed_in": "r²SCAN+rVV10", "before_relaxation": {"source": "a calculated one from the Alexandria database", "space_group": "P-1", "cell": {"a": 4.302, "b": 7.652, "c": 10.414, "alpha": 78.16, "beta": 87.03, "gamma": 81.72}, "sites": [["Hg", "2i", 0.3653, 0.4201, 0.3207], ["Sn", "1a", 0, 0, 0], ["Br", "2i", 0.0215, 0.3863, 0.8427], ["Br", "2i", 0.2188, 0.735, 0.5181], ["Br", "2i", 0.4509, 0.1067, 0.1665]]}}, "values": {"formation_energy_eV_per_atom": -0.598, "energy_above_hull_meV_per_atom": 41, "cohesive_energy_eV_per_atom": 2.14, "band_gap_eV": 1.82, "gap_is_direct": false, "least_direct_gap_eV": 2.02, "density_g_per_cm3": 5.7, "volume_Å3_per_atom": 32.37, "magnetic_order": "none", "formation_energy_with_spin_orbit_eV_per_atom": -0.589, "band_gap_with_spin_orbit_eV": 1.8, "least_direct_gap_with_spin_orbit_eV": 2.01, "dimensions_of_bonding": 2, "is_polar": false, "nearest_neighbours_Å": {"Hg–Br": 2.51, "Sn–Br": 2.93}, "neighbours": {"Hg": "6 Br (2 at 2.51 to 2.52 and 4 at 3.03 to 3.22 Å, the nearest two 176° apart)", "Sn": "6 Br (2 at 2.93, 2 at 2.94 and 2 at 3.04 Å) [SnBr₆ octahedron, angles 81 to 99°]", "Br1": "2 Hg at 2.52 and 3.22 Å and 1 Sn at 3.04 Å", "Br2": "3 Hg (1 at 2.51, 1 at 3.09 and 1 at 3.20 Å)", "Br3": "2 Sn at 2.93 and 2.94 Å and 1 Hg at 3.03 Å"}, "lowest_mixture_of_other_formulas": [{"formula": "HgBr2", "space_group": "Cmc2_1", "share_of_atoms": 0.667, "formation_energy_eV_per_atom": -0.542, "structure_is_from": "the Materials Project"}, {"formula": "SnBr2", "space_group": "Pnma", "share_of_atoms": 0.333, "formation_energy_eV_per_atom": -0.832, "structure_is_from": "the Materials Project"}], "energy_above_that_mixture_meV_per_atom": 41}, "notes_on_the_results": {"notes": ["DFT reaches this structure both by itself and after a learned potential has taken the relaxation's first steps. No distortion of lower symmetry was looked for, except any that an order of spins or orbitals brings, so the crystal may be unstable against one.", "Through its 6 Br, Hg shares edges with 4 Hg, and corners with 4 Sn. Through its 6 Br, Sn shares edges with 2 Sn, and corners with 8 Hg.", "The strongest bonds, judged by their lengths, form layers, and the shortest contact between those is Hg–Br at 3.20 Å.", "The formation energy is relative to solid Hg, grey Sn and solid Br₂.", "No moments survive from a start with parallel spins.", "The band gap is indirect, from a point near k = (0.15, 0.54, 0.43) to Γ. The least direct gap lies at a point near k = (0.17, 0.21, −0.14). Here k is in the reciprocal axes of the conventional cell."]}, "run_times": {"relaxation_and_ground_state": ["The learned potential PET-MAD, first guess at the structure, which DFT may not use (9 atoms): 14 s on 4 vCPUs (Intel Xeon).", "r²SCAN+rVV10 single point (9 atoms, 36 k-points, spin-polarised): 5 s on 16 vCPUs (AMD EPYC).", "r²SCAN+rVV10 single point, 2 runs (9 atoms): 8 s (20 k-points) and 20 s (30 k-points, spin-polarised) on 4 vCPUs (Intel Xeon).", "r²SCAN+rVV10 relaxation, 5 runs (9 atoms): from 5 s (24 k-points, 2 steps) to 25 s (36 k-points, 14 steps) on 16 vCPUs (Intel Xeon), summing to 74 s.", "r²SCAN+rVV10 single point with band energies, 2 runs (9 atoms, 36 k-points): 8 s (bands at 128 k-points) and 9 s (bands at 90 k-points) on 16 vCPUs (Intel Xeon).", "r²SCAN+rVV10 single point with band energies (9 atoms, 36 k-points, bands at 30 k-points): 18 s on 4 vCPUs (Intel Xeon).", "r²SCAN+rVV10+SOC single point with band energies (9 atoms, 20 k-points, bands at 14 k-points): 12 s on 16 vCPUs (Intel Xeon).", "Together these used 33 vCPU-minutes."]}}